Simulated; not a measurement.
{"formula": "BaPH", "space_group": "R3m", "property": "lattice thermal conductivity", "of": {"temperature_K": 300}, "method": {"name": "the phonons' Boltzmann equation with three-phonon, four-phonon and isotope scattering, and wave-like tunnelling between branches, on forces from r²SCAN", "program": "The DFT code, phono3py 4.13 and FourPhonon 1.3, with our own scripts for the force constants", "known_error": "In our tests near 300 K, some in PBEsol, crystals that were too anharmonic for this method or had imaginary modes came out at 0.3 to 4 times the measured value."}, "notes": ["The crystal is taken as perfectly ordered, and any mixing of its elements on one kind of site, as in a solid solution, would usually lower the conductivity, and greatly if their masses differ widely.", "Wavevectors q are in the reciprocal axes of the conventional cell."], "caution": "Some of these results are doubtful; see the notes after them.", "values": {"conductivity_W_per_m_K": null}, "structure": {"cell": {"a": 4.924, "c": 10.667}, "sites": [["Ba", "3a", 0, 0, 0], ["P", "3a", 0, 0, 0.4968], ["H", "3a", 0, 0, 0.3617]], "relaxed_in": "r²SCAN", "starting_structure": "a calculated one from the Open Quantum Materials Database"}, "ground_state": {"method": "r²SCAN", "program": "dft", "energy_above_hull_meV_per_atom": 0, "magnetic_order": "none"}, "notes_on_the_results": {"notes": ["The conductivity isn't settled, since the calculation gives its phonons a mean width of 14.5% of their frequencies, which is too wide for the method, whose limit is 8%. That width may be the method's error, since the crystal has stiff bonds, with phonons up to 2218 cm⁻¹, and where such bonds swing, as in a molecular ion, this method can overstate four-phonon scattering. Without four-phonon scattering, whose calculated rates are unsure once they are so high, the mean width would be 1.6%. The fitted force constants give no imaginary phonon.", "The solution itself came to 3.74 W/(m K), as a mean over directions. That and the figures below may be far off, and count as no values. In our tests, crystals that were too anharmonic mostly came out at 0.4 to 0.9 times their measured conductivities, but CuI at 4 times. The force constants were fitted to the forces in 128 randomly displaced supercells, with Born charges found by perturbation theory with r²SCAN.", "By direction, the solution came to 3.21 W/(m K) in the plane of a and b, and 4.81 along c.", "The heat capacity is 1.31 MJ/(m³ K). In displacements as large as classical thermal motion's, the cubic forces are 29% of the harmonic ones. The strongest bonds set that figure, which says little of a loosely held atom. Over all the modes, most of which carry little heat, the phonons' widths are on average 14.5% of their frequencies, and would be 1.6% without four-phonon scattering. Four-phonon collisions make 17% of the scattering of those that carry the heat.", "Half of the heat is carried by phonons below 47 cm⁻¹, and nine tenths below 89, in a spectrum that reaches 2218 and whose widest gap runs from 530 to 2206. Half is carried by free paths of over 27 nm, in modes that hold 2.2% of the heat capacity. Half is carried by phonons that are faster than 2.0 km/s, and half by those that live longer than 13 ps. These medians follow whichever modes still carry the heat, so more scattering can raise them.", "By frequency, in steps of 20 cm⁻¹ from zero, the shares of the heat are 25, 18, 24, 21, 6 and 2%, with 4% above 120. By branch, counted from the lowest at each wavevector, the first 6 carry 32, 28, 35, 0, 0 and 3%, and the other 3 together 0%.", "These are the 8 modes with the largest shares of the heat on this mesh of 6,069 wavevectors, each with its number of equivalent wavevectors, its frequency, speed and lifetime, and their joint share: branch 3 at q = (0, 0, 1/7), ×2, 16 cm⁻¹, 3.5 km/s, 690 ps, 8.4%; branch 3 at q = (1/17, 0, 0), ×6, 19 cm⁻¹, 4.3 km/s, 72 ps, 3.7%; branch 2 at q = (0, 1/17, 1/7), ×6, 13 cm⁻¹, 2.0 km/s, 340 ps, 3.5%; branch 1 at q = (1/17, 0, 1/7), ×6, 14 cm⁻¹, 2.4 km/s, 170 ps, 2.4%; branch 2 at q = (1/17, 0, 0), ×6, 11 cm⁻¹, 2.7 km/s, 76 ps, 1.5%; branch 1 at q = (1/17, 0, 0), ×6, 11 cm⁻¹, 2.5 km/s, 72 ps, 1.3%; branch 3 at q = (1/17, 0, 1/7), ×6, 24 cm⁻¹, 3.7 km/s, 31 ps, 1.0%; branch 2 at q = (1/17, 1/17, 1/7), ×12, 21 cm⁻¹, 2.9 km/s, 26 ps, 0.8%. The modes nearest Γ also stand for the longer waves that the mesh misses, so their shares, and those of the lowest frequencies, depend on the mesh. The four-phonon rates are sampled at random, so the lifetime and share of a mode that is scattered mostly that way can be far off.", "It would be 1% higher with one isotope of each element, and 1% lower by relaxation times, which treat every collision as resisting the flow. Tunnelling between modes gives 5% of it, or 0.17 W/(m K), which is left out of the shares of the heat above. Our own correction for the longest sound waves, which phono3py's mesh samples poorly, gives 10% of the conductivity. In grains of 100 nm, whose walls scatter every phonon, it is 2.49 W/(m K), or 67% as much. That includes 0.17 W/(m K) of tunnelling, which was calculated again with the walls' scattering added to the modes' widths. Of the heat in those grains, tunnelling aside, half is carried below 58 cm⁻¹ and nine tenths below 98, and the lowest three branches carry 94%. With tunnelling, the conductivity within such a grain is 2.33 W/(m K) along a, 2.33 along b and 2.81 along c. Tunnelling isn't calculated again for the mean value with one isotope of each element, but is held at 0.17 W/(m K). No value is given without four-phonon scattering, since it came out over three times as high or unphysical, as can happen where a mode has almost no three-phonon decay on the mesh.", "By the fitted force constants, the lowest optical mode at Γ is 132 cm⁻¹, moving the atoms mostly along c, with 78% of its kinetic energy on P and 19% on Ba; and the lowest mode of the waves that double the cell, at q = (0, 1/2, 1), is 59 cm⁻¹, moving the atoms mostly perpendicular to c, with 86% of its kinetic energy on Ba and 14% on P. A mode can be low because its atoms are heavy, so these shares needn't show which atom is held most loosely.", "At 300 K its phonons are strongly damped. Heat then also shifts their frequencies, which is left out, and can change the value by a third or more. The widths and the four-phonon share may be too high, and the conductivity too low, since the crystal has stiff bonds, with phonons up to 2218 cm⁻¹, and where such bonds swing, as in a molecular ion, this method can overstate four-phonon scattering. Hydrogen's zero-point motion is large, and its effect on the force constants is left out. In our test, r²SCAN gave LiH 1.5 times its measured conductivity, and NaH 3 times a pressed pellet's.", "A separate calculation of its harmonic spectrum, by frozen waves, found no imaginary mode at its own wavevectors.", "The remaining notes are on the crystal's structure and ground state.", "At its size, the gap in r²SCAN is typically 20 to 40% too narrow, by our tests, and can be under half the real one."]}, "run_times": {"this_property": ["Drawing of randomly displaced supercells: 1 s on 4 vCPUs (AMD EPYC).", "r²SCAN single point, 120 runs: from 5 s (24 atoms, 2×2×2 k-mesh) to 10 s (30 atoms, 12 k-points) on 4 vCPUs (AMD EPYC), summing to 14 min.", "r²SCAN single point, 12 runs: from 4 s (27 atoms, 16 k-points) to 11 s (30 atoms, 3×3×3 k-mesh) on 16 vCPUs, summing to 84 s.", "r²SCAN DFPT permittivity and Born charges with their ground state (3 atoms, 7×7×7 k-mesh, further k-points of its own for the field's response): 8 s on 4 vCPUs (AMD EPYC).", "phono3py and FourPhonon, phonon Boltzmann transport with three-phonon scattering and randomly sampled four-phonon processes, after a fit of force constants to given forces (3 atoms, 6,069 three-phonon q-points): 3.9 min on 16 vCPUs (Intel Xeon).", "Together these used 2.3 vCPU-hours."]}}